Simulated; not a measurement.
{"formula": "SmPoCl", "space_group": "P4/nmm", "property": "refractive index and optical absorption", "method": {"name": "r²SCAN+rVV10 by independent particles, moved to HSE06's gap, without excitons, local fields, phonons or spin–orbit coupling", "program": "our DFT code", "known_error": "We have no test with 4f electrons held in the core, and in our tests on 54 other crystals with direct gaps over 1.2 eV, it missed the refractive index measured below the gap by 3% on average."}, "notes": ["The remaining notes are on the crystal's structure and ground state.", "Nearly all the compounds of Po from which the hull is built are copies of like elements' compounds, so a missing competing phase is likelier than usual.", "Sm is calculated as trivalent, with its 4f electrons held in the core, so their moment and levels are left out. Its PAW file is pslibrary's, regenerated with an added f projector that was set by agreement with VASP.", "Sm's empty 4f level may really lie below the conduction band, and narrow the gap.", "Without spin–orbit coupling, the gap in r²SCAN+rVV10 of a compound of Pb, Bi or Po can be far wider than the real one, as it is in PbTe and Bi₂Te₃."], "caution": "Some of these results are doubtful; see the notes after them.", "structure": {"origin_choice": 2, "cell": {"a": 4.458, "c": 8.261}, "sites": [["Sm", "2c", 0.25, 0.25, 0.2312], ["Po", "2c", 0.25, 0.25, 0.6335], ["Cl", "2a", 0.75, 0.25, 0]], "relaxed_in": "r²SCAN+rVV10", "starting_structure": "a guess, made by putting other elements into another crystal's structure, with its cell estimated from like compounds, by learned potentials and a fit to DFT's volumes"}, "values": {"refractive_index_at_long_wavelengths": 3.11, "electronic_permittivity": 9.66, "refractive_index_at_589_nm": 3.68, "refractive_index_at_589_nm_by_polarisation": {"across c": 3.86, "along c": 3.29}, "birefringence_at_long_wavelengths": 0.29, "birefringence_at_589_nm": 0.569, "abbe_number": null, "onset_of_direct_absorption_at_1_per_μm_eV": 1.06, "onset_above_band_gap_eV": 0.29, "onset_of_direct_absorption_at_10_per_μm_eV": 2.4, "direct_absorption_at_589_nm_per_μm": 5.0, "efficiency_of_an_ideal_solar_cell_0.5_μm_thick_by_direct_absorption_percent": 20.4}, "ground_state": {"method": "r²SCAN+rVV10", "program": "our DFT code", "energy_above_hull_meV_per_atom": 0, "magnetic_order_without_4f_moments": "none"}, "notes_on_the_results": {"notes": ["Every transition is moved up by 0.22 eV, which makes the least direct gap 0.77 eV, as in HSE06. That is also its band gap.", "The transition across r²SCAN+rVV10's least direct gap, at Γ, is forbidden or nearly so: its Kane energy 2|p|²/m is under 0.01 eV. The first transition at that point whose mean Kane energy is 1 eV or more lies 1.31 eV higher.", "Some polarisation reaches 1 per μm at 1.01 eV, and at 1.52 eV all of them do, a spread of 0.51 eV. By axis, it is first reached at 1.01 eV across c and 1.52 eV along c.", "Up to 8 eV, the mean ε₂, smoothed by 0.1 eV, has a peak of 16 at 4.3 eV.", "Light of 589 nm lies above the direct gap, so the index there is the real part of a complex one, which we haven't tested and which can change fast with the wavelength. The mean index rises by 0.8679 from 656 to 486 nm, for an Abbe number of 3.1, which doesn't count, since the crystal absorbs at or near those wavelengths.", "Sunlight (AM1.5G) offers 56.5 mA/cm² above the band gap of 0.77 eV, of which a film 500 nm thick on a mirror, with no reflection at its front, absorbs 46.0. With only the radiative loss of a perfect absorber with that gap, a film's efficiency would be 20.4%.", "With Po, spin–orbit coupling could lower the edge by anything from almost nothing to about 1.2 eV, and no value from this spectrum is corrected for that. If p, d or f levels of Po form a band edge, spin–orbit coupling mixes them, which can brighten a weak or forbidden transition, though not one that parity forbids, and can shrink the spread between polarisations. The 4f electrons of Sm are held in the core, so every transition from or to them is missing, and the real crystal can absorb light below these onsets.", "Where absorption is strong near so narrow a direct gap, a small error in that gap changes the index greatly, even at long wavelengths. So the index, the permittivity and any birefringence may be far off.", "Spin–orbit coupling, which is left out, may take much of so narrow a gap or invert it, which would make this spectrum's edge false.", "The onsets share the error of HSE06's gap. We have no test on a narrow gap among heavy atoms with 4f electrons in the core, and in our tests on 56 compounds of Tl, Pb or Bi, HSE06 without spin–orbit coupling missed the measured gap by 0.5 eV on average, and was usually too wide.", "The remaining notes are on the crystal's structure and ground state.", "A further run in VASP shows that spin–orbit coupling may open, close or invert a gap in the ground state."]}, "run_times": {"this_property": ["Our DFT code, HSE06 single point with band energies (6 atoms, 108 k-points, bands at 2 k-points): 72 s on 16 vCPUs (Intel Xeon).", "Our DFT code, r²SCAN+rVV10 single point with independent-particle optics, 2 runs (6 atoms, 192 k-points): 19 s (1 k-point for the optics, 20 empty bands) and 3.1 min (40 empty bands, k·p interpolation between the k-points) on 4 vCPUs (Intel Xeon).", "Together these used 33 vCPU-minutes."]}}